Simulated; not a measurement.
{"formula": "La2PdPtZn4", "space_group": "Amm2", "property": "surface energy and work function", "of": {"face": "(1 0 2)", "terminations": ["La, with La at 0.87 Å, Zn at 1.55 Å and Pt at 1.78 Å beneath it as cut", "Zn, with PdZn at 0.26 Å beneath it as cut"]}, "method": {"name": "r²SCAN on a slab", "program": "dft", "known_error": "In our r²SCAN tests, work functions were 0.2 eV too low on average and up to 0.7 (37 faces of 16 crystals), and five elements' mean surface energies within 21% of measurement; compounds' are untested."}, "notes": ["The surface stress is rough: in our test on one face of a metal, it went from 0.8 to 1.9 N/m with the mesh and the thickness.", "The cut breaks 25.9 La–Zn (3.17 to 3.37 Å), 7.8 Zn–Zn (3.00 to 3.17 Å), 5.2 La–Pd (3.08 Å), 2.6 La–La (3.93 Å), 2.6 La–Pt (2.84 Å), 2.6 Pd–Zn (2.68 Å) and 2.6 Pt–Zn (2.69 Å) bonds per nm², for the two new faces together.", "The slab's two sides differ, so its energy and stress are their means, and any pair of numbers is in the order of the terminations.", "The slab is bare and stoichiometric. A learned potential (PET-OMat) chose its cut and starting positions, from which r²SCAN relaxed it, with its middle held. A reconstruction may have been missed, and no other thickness was tried.", "The values leave out spin–orbit coupling."], "structure": {"cell": {"a": 7.308, "b": 4.361, "c": 9.996}, "sites": [["La", "2a", 0, 0, 0], ["La", "2b", 0.5, 0, 0.1442], ["Pd", "2a", 0, 0, 0.2824], ["Pt", "2b", 0.5, 0, 0.8596], ["Zn", "4c", 0.1897, 0, 0.7148], ["Zn", "4c", 0.3086, 0, 0.4279]], "relaxed_in": "r²SCAN", "starting_structure": "a calculated one from the Open Quantum Materials Database", "slab": {"atoms": 24, "thickness_A": 12.4, "surface_cell": {"a": 4.36, "b": 9.12, "gamma": 76.2}}}, "values": {"mean_surface_energy_J_per_m2": 1.19, "work_function_eV": [2.26, 4.08], "mean_tensile_surface_stress_averaged_over_directions_N_per_m": 1.0, "outer_atoms_move_out_from_slab_middle_A": [{"La": -0.14}, {"Zn": -0.27}]}, "ground_state": {"method": "r²SCAN", "program": "dft", "energy_above_hull_meV_per_atom": 12, "magnetic_order": "none"}, "notes_on_the_results": {"notes": ["Another cut of this face gives 1.22 J/m², as the mean of its two sides."]}, "run_times": {"this_property": ["The learned potential PET-OMat, first guess at the structure, which DFT may not use (8 atoms): 10 s on 4 vCPUs (Intel Xeon).", "The learned potential PET-OMat, screening and relaxations of candidate slabs, 3 runs (at most 112 atoms): from 44 s (1 face) to 3.5 min (13 faces) on 16 vCPUs, summing to 5.0 min.", "r²SCAN relaxation in a fixed cell, 5 runs (cell with vacuum): from 30 s (16 atoms, 81 k-points, 5 steps) to 2.6 min (48 atoms, 27 k-points, 5 steps) on 16 vCPUs (AMD EPYC), summing to 5.7 min.", "r²SCAN single point, 10 runs: from 18 s (8 atoms, 1,352 k-points) to 2.4 min (48 atoms, 52 k-points, cell with vacuum) on 16 vCPUs, summing to 11 min.", "Together these used 5.8 vCPU-hours.", "These runs were for 5 cuts of its faces together."]}}